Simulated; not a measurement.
{"formula": "Sr2PtAg", "space_group": "Amm2", "property": "Bader charges", "method": {"name": "r²SCAN, with Bader's analysis of the density", "program": "our DFT code", "known_error": "In our tests on over 100 crystals, our DFT code's and VASP's mean charges of an element differed by 0.01 e in the median, and by about 0.3 e at most, in perchlorates, where our DFT code's match a calculation with all the electrons."}, "notes": ["A Bader charge is not an oxidation state: in a salt it's usually smaller, and in an alloy it also counts how the atoms share the space.", "Our own script averages the atoms' charges, and gives any maximum of the density on a bond between two like atoms of a non-metal or metalloid to those atoms.", "Electrons between the atoms, as in an electride, count as an atom's unless the density has a maximum there.", "The values leave out spin–orbit coupling."], "caution": "The crystal's structure or ground state is in some doubt; see the notes after the results.", "structure": {"cell": {"a": 4.619, "b": 4.314, "c": 11.446}, "sites": [["Sr", "2a", 0, 0, 0], ["Sr", "2b", 0.5, 0, 0.2789], ["Pt", "2a", 0, 0, 0.7137], ["Ag", "2b", 0.5, 0, 0.5714]], "relaxed_in": "r²SCAN", "starting_structure": "a calculated one from the Alexandria database"}, "values": {"mean_charges_e": {"Sr": 1.33, "Pt": -1.65, "Ag": -1.01}, "mean_basin_volumes_Å3": {"Sr": 21.1, "Pt": 38.2, "Ag": 33.6}}, "ground_state": {"method": "r²SCAN", "program": "our DFT code", "energy_above_hull_meV_per_atom": 18, "magnetic_order": "none"}, "notes_on_the_results": {"notes": ["The remaining notes are on the crystal's structure and ground state.", "The crystal lies 18 meV per atom above another structure of this formula, one from OQMD in space group P2_1/m."]}, "run_times": {"this_property": ["Our DFT code, r²SCAN single point with Bader charges (4 atoms, 1,920 k-points): 46 s on 4 vCPUs (AMD EPYC)."]}}